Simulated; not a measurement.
{"formula": "KSb4O6I", "space_group": "P6/mmm", "property": "relaxed structure and formation energy", "method": {"name": "r²SCAN", "program": "our DFT code", "known_error": "On oxides and halides in our tests, it missed measured formation enthalpies by 0.07 eV per atom and volumes by 1% on average. Its competing phases and elements may have used any of our builds. Put on one zero, their energies agreed within 0.13 meV per atom in nine of ten, but about one magnetic run in fifty ended in another state."}, "notes": ["A learned potential took the relaxation's first steps, and DFT finished it. No distortion of lower symmetry was looked for, except any that an order of spins or orbitals brings, so the crystal may be unstable against one.", "The values with spin–orbit coupling rest on a further run, with no atom moved. All the others leave it out. In our tests on six compounds, our DFT code and VASP differed by 0.01 eV per atom on average in the coupling's effect on the formation energy.", "The hull is built from a list of measured and predicted phases of these elements, in the same method. Most of those were relaxed by a learned potential and then loosely by DFT, which in a few left the potential's cell as it was.", "The formation energy is relative to bcc K, rhombohedral Sb, O₂ molecules and solid I₂.", "Our list of phases has no other structure of this formula, so none was compared.", "The gap in r²SCAN is typically 20 to 30% too narrow, by our tests.", "With spin–orbit coupling a gap in r²SCAN is usually too narrow, so it needn't be nearer the real one than the gap without."], "values": {"formation_energy_eV_per_atom": -1.411, "energy_above_hull_meV_per_atom": 45, "cohesive_energy_eV_per_atom": 3.86, "band_gap_eV": 2.86, "gap_is_direct": false, "least_direct_gap_eV": 3.17, "density_g_per_cm3": 4.5, "volume_Å3_per_atom": 23.05, "magnetic_order": "none", "formation_energy_with_spin_orbit_eV_per_atom": -1.399, "band_gap_with_spin_orbit_eV": 2.72, "least_direct_gap_with_spin_orbit_eV": 3.05, "dimensions_of_bonding": 3, "is_polar": false, "nearest_neighbours_Å": {"Sb–O": 1.97, "K–O": 3.33, "Sb–I": 3.93}, "neighbours": {"K": "12 O at 3.33 Å", "Sb": "3 O at 1.97 Å, 3 Sb at 3.33 Å and 3 I at 3.93 Å", "O": "2 Sb at 1.97 Å (115° apart) and 2 K at 3.33 Å", "I": "12 Sb at 3.93 Å"}, "lowest_mixture_of_other_formulas": [{"formula": "Sb2O3", "space_group": "Fd-3m", "share_of_atoms": 0.833, "formation_energy_eV_per_atom": -1.406, "structure_is_from": "the Materials Project"}, {"formula": "KI", "space_group": "Fm-3m", "share_of_atoms": 0.167, "formation_energy_eV_per_atom": -1.71, "structure_is_from": "the Materials Project"}], "energy_above_that_mixture_meV_per_atom": 45}, "structure": {"cell": {"a": 5.771, "c": 9.588}, "sites": [["K", "1a", 0, 0, 0], ["Sb", "4h", "1/3", "2/3", 0.2836], ["O", "6i", 0.5, 0, 0.1732], ["I", "1b", 0, 0, 0.5]], "relaxed_in": "r²SCAN", "before_relaxation": {"source": "a calculated one from the Alexandria database", "space_group": "P6/mmm", "cell": {"a": 5.827, "c": 9.818}, "sites": [["K", "1a", 0, 0, 0], ["Sb", "4h", "1/3", "2/3", 0.2879], ["O", "6i", 0.5, 0, 0.1777], ["I", "1b", 0, 0, 0.5]]}}, "notes_on_the_results": {"notes": ["Through its 3 O and 3 I, Sb shares faces with 4 Sb, edges with 3 Sb, and corners with 18 Sb (Sb–I–Sb 95 to 180°). That count leaves out K.", "No moments survive from a start with parallel spins.", "The band gap is indirect, from L to Γ. The least direct gap lies at Γ."]}, "run_times": {"relaxation_and_ground_state": ["The learned potential PET-MAD, first guess at the structure, which DFT may not use (12 atoms): 11 s on 4 vCPUs (AMD EPYC).", "Our DFT code, r²SCAN single point, 2 runs (12 atoms): 9 s (32 k-points) and 13 s (48 k-points, spin-polarised) on 4 vCPUs (Intel Xeon).", "Our DFT code, r²SCAN relaxation (12 atoms, 48 k-points, 7 steps): 18 s on 4 vCPUs (Intel Xeon).", "Our DFT code, r²SCAN relaxation (12 atoms, 196 k-points, 2 steps): 10 s on 16 vCPUs (Intel Xeon).", "Our DFT code, r²SCAN single point with band energies, 3 runs (12 atoms, 48 k-points): from 12 s (bands at 15 k-points) to 22 s (bands at 49 k-points) on 4 vCPUs (Intel Xeon), summing to 49 s.", "Our DFT code, r²SCAN+SOC single point with band energies, 2 runs (12 atoms, 32 k-points): 8 s (bands at 10 k-points) and 19 s (with a search for the band edges over many further k-points) on 16 vCPUs (Intel Xeon).", "Together these used 17 vCPU-minutes."]}}